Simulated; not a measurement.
{"material": "amorphous SiO₂/largely crystalline HfO₂ with an oxide layer of 75% In and 25% V", "family": "dipole layers between amorphous silica and largely crystalline hafnia", "design": {"dopant": "In", "codopant": "V", "share": 25}, "added_cations_1e14_per_cm2": {"In": 5.44, "V": 1.81}, "method": "Learned potentials made this structure. NEP89 quenched the two films, and PET-MAD relaxed them, and then, with every mass set to 25 u, melted the middle of the stack at 5000 K, held it at 3200 K for 4.5 ps, cooled it to 1400 K in 9 ps and then to 100 K, and relaxed it. r²SCAN at 500 eV (PAW, Γ point, dipole correction) then relaxed it for up to 12 steps, towards 0.12 eV/Å. Atoms tagged 0 stayed where the potentials put them, and those tagged 2 moved as one body. The undoped stacks' and crystalline oxides' values were calculated beforehand in the DFT code, with the same PAW files. A threshold shift is the vacuum step of a blank, which is the same stack with a layer of HfO₂, less this stack's.", "check_against_measurements": "This method missed its check: for six elements, differences between mean shifts were 0.32 V off, where 0.25 was allowed and predicting no change gives 0.44. That supports a large change's direction, and not its size. The other quantities are unchecked. No measured shift was compared for In. No measured shift was compared for V.", "limits": "There is no silicon channel, gate metal or fixed charge, and the layer was put at the interface by hand. The potentials have no explicit long-range electrostatics. PET-MAD's energies favour large dipoles more than r²SCAN's do, so it probably exaggerates differences between layers. The slab's free faces can set its gap. The melt's height is fixed by an assumed volume for each oxide, which the added thickness mostly repeats.", "note": "This is one small glass. Its step scatters from glass to glass by 0.6 to 1.2 V, depending on the layer, so only the mean of many is a prediction. A state's shares are as the DFT code divides it among the atoms, and another division would give other shares.", "zero_of_the_shifts": "The blank only adds HfO₂ to HfO₂, which should shift nothing, yet its vacuum step lies 0.26 ± 0.05 V from that of the stack with no layer, for an unknown cause. So the zero of these shifts is unsure by about that much, and those from the blank were mostly more negative than the measured ones. This layer's mean shift is negative from the blank and positive from the stack with no layer, so the calculation doesn't show which way it moves a threshold.", "threshold_shift_of_all_cells_V": {"mean": -0.093, "standard_error": 0.066, "cells": 123, "mean_from_the_stack_with_no_layer": 0.174}, "r2SCAN": {"vacuum_step_hafnia_less_silica_eV": -0.49, "slab_gap_eV": 2.825, "highest_filled_state_shares": {"O": 0.95, "Si": 0.0, "Hf": 0.04, "In": 0.01, "V": 0.0}, "lowest_empty_state_shares": {"O": 0.29, "Si": 0.0, "Hf": 0.04, "In": 0.01, "V": 0.66}, "threshold_shift_V": -1.035, "largest_force_left_eV_per_angstrom": 0.074, "dopants": {"In": {"effective_coordination_number": 5.25, "oxygen_bond_angstrom": 2.152, "share_of_its_oxygens_on_Si": 0.41, "share_of_its_oxygens_on_Hf": 0.59}, "V": {"effective_coordination_number": 3.9, "oxygen_bond_angstrom": 1.709, "share_of_its_oxygens_on_Si": 0.12, "share_of_its_oxygens_on_Hf": 0.62}}, "Si_O_Si_bridges": 41, "oxygens_on_one_Si": 14, "O_O_bonds": 0}, "structure_from_the_learned_potentials": {"cell_angstrom": [10.5, 10.5, 29.0], "elements": "O Si Si O O O Si O O O O Si O Si Si O Si Si O O O Si Si O O O O O O O O O Si O O O Si Si O O O Si O O O O Si O Si O Si O O O O Si O O Si Si O O Si Si O O Si O Si O O O Hf O O Hf O O Hf O O O Hf Hf Hf O O Hf O O Hf O O Hf O O O Hf O O O O O O Hf Hf O O O O O O O O O O O Hf Hf O O O O O O Hf Hf O O Hf O O Hf Hf Hf O O O O Hf O Hf Hf Hf In In O O O O O V O O In O O O O V O O In In In O", "tags": "1101111001111010111110111011011110010100000000110000011001111100100100001221221122211221221112221111111221112112122212211121221222112222211112211111111111111111111111", "positions_angstrom": [[1.244, 2.476, 9.76], [1.748, 7.972, 9.278], [0.545, 3.571, 8.786], [0.353, 2.09, 12.44], [0.134, 4.727, 9.902], [9.013, 0.397, 14.821], [5.772, 1.734, 11.979], [4.433, 6.752, 5.199], [5.133, 9.379, 5.695], [5.862, 9.616, 10.307], [4.852, 5.505, 9.426], [10.147, 6.201, 10.36], [9.243, 8.048, 13.435], [8.955, 9.348, 6.835], [8.491, 4.334, 15.479], [5.259, 4.156, 5.255], [0.202, 7.505, 13.135], [7.001, 9.535, 11.48], [1.086, 8.632, 12.39], [5.214, 1.537, 10.444], [8.795, 3.28, 11.662], [8.358, 6.497, 8.089], [2.352, 9.433, 11.738], [6.281, 3.228, 12.23], [4.892, 1.361, 13.261], [4.256, 7.725, 7.636], [8.711, 6.435, 9.671], [10.46, 6.154, 12.006], [6.817, 6.023, 8.013], [6.593, 8.646, 12.731], [8.369, 9.349, 10.592], [7.675, 5.549, 12.278], [5.926, 0.473, 9.392], [9.848, 2.943, 7.811], [9.446, 10.3, 8.049], [3.622, 9.305, 12.643], [4.066, 5.213, 5.633], [0.799, 1.476, 10.993], [5.896, 3.523, 7.665], [5.955, 1.586, 5.74], [10.474, 4.151, 5.522], [6.244, 3.152, 6.119], [1.408, 8.662, 7.872], [2.59, 8.597, 5.632], [10.284, 9.016, 5.91], [8.441, 7.936, 7.409], [7.427, 4.178, 11.529], [9.965, 0.76, 10.434], [6.064, 0.06, 6.353], [7.864, 3.404, 5.933], [1.165, 8.214, 6.339], [2.559, 4.74, 5.185], [1.379, 4.453, 7.688], [7.494, 0.93, 9.279], [1.977, 0.477, 11.388], [1.242, 4.994, 6.137], [0.971, 6.608, 6.168], [2.474, 6.536, 9.152], [4.874, 1.367, 14.913], [8.839, 0.054, 9.545], [7.127, 0.671, 12.097], [7.036, 4.19, 9.942], [9.262, 3.897, 6.597], [3.867, 6.323, 8.426], [2.633, 8.873, 10.232], [5.434, 0.229, 7.853], [4.122, 8.143, 6.038], [0.346, 7.576, 9.937], [6.134, 4.733, 8.726], [9.126, 5.378, 7.239], [7.634, 10.082, 6.196], [3.843, 5.244, 7.232], [3.972, 9.372, 17.112], [5.505, 7.697, 21.998], [5.504, 10.42, 21.805], [8.971, 5.418, 19.6], [9.004, 7.696, 21.997], [7.256, 5.211, 23.759], [0.009, 6.899, 16.223], [0.338, 0.747, 16.946], [9.007, 10.42, 21.805], [0.254, 2.77, 23.809], [9.005, 3.918, 23.386], [5.31, 5.974, 16.045], [5.598, 5.029, 19.514], [3.754, 5.211, 23.76], [9.003, 2.446, 21.997], [7.009, 2.762, 17.406], [3.754, 8.019, 23.812], [7.254, 2.769, 23.815], [9.065, 10.47, 19.515], [0.362, 9.179, 19.401], [0.192, 1.268, 19.995], [9.006, 9.167, 23.388], [0.255, 8.019, 23.811], [0.256, 10.462, 23.762], [1.379, 6.658, 17.587], [1.681, 7.534, 19.316], [8.972, 3.61, 16.85], [3.509, 4.95, 15.755], [7.208, 6.425, 20.122], [5.656, 6.436, 18.043], [9.013, 6.636, 17.933], [0.254, 5.212, 23.76], [2.005, 3.917, 23.386], [0.004, 2.595, 17.92], [0.921, 6.798, 14.393], [6.906, 4.498, 15.793], [7.254, 10.46, 23.762], [5.208, 3.835, 17.715], [6.98, 7.444, 16.045], [9.006, 5.171, 21.802], [3.072, 8.912, 18.9], [2.006, 10.42, 21.805], [5.505, 5.171, 21.804], [5.505, 2.446, 21.999], [5.807, 1.381, 18.312], [5.505, 3.918, 23.386], [7.254, 6.582, 22.286], [8.687, 1.583, 18.193], [7.366, 4.068, 19.109], [1.829, 4.085, 13.716], [2.005, 2.445, 21.997], [8.628, 9.555, 17.461], [3.755, 2.77, 23.812], [3.754, 1.331, 22.288], [7.252, 7.797, 18.023], [7.255, 8.019, 23.813], [2.004, 5.171, 21.803], [2.005, 9.167, 23.387], [0.223, 6.432, 20.23], [3.272, 6.317, 19.989], [0.254, 6.581, 22.285], [5.506, 9.167, 23.388], [0.253, 1.331, 22.286], [2.004, 7.697, 21.995], [3.755, 10.461, 23.763], [7.372, 1.063, 20.28], [5.508, 6.521, 14.095], [3.975, 2.323, 18.465], [3.905, 0.982, 20.128], [7.254, 1.331, 22.288], [3.754, 6.582, 22.285], [5.862, 10.429, 19.726], [1.949, 0.17, 19.495], [2.041, 4.438, 19.873], [3.549, 2.272, 15.31], [1.996, 2.773, 18.628], [4.611, 10.286, 15.302], [9.019, 3.386, 14.261], [9.137, 5.766, 15.154], [9.694, 10.219, 16.249], [4.048, 7.722, 15.973], [3.106, 0.644, 17.608], [7.545, 6.968, 13.813], [6.205, 1.894, 15.661], [1.127, 3.539, 16.278], [7.5, 9.111, 19.688], [4.072, 3.726, 19.974], [2.469, 3.709, 15.252], [5.667, 9.232, 18.029], [10.409, 4.055, 19.298], [10.433, 4.163, 12.855], [4.736, 8.462, 14.039], [8.853, 1.6, 13.122], [0.124, 8.83, 15.891]]}, "structure_after_r2SCAN": {"cell_angstrom": [10.5, 10.5, 29.0], "elements": "O Si Si O O O Si O O O O Si O Si Si O Si Si O O O Si Si O O O O O O O O O Si O O O Si Si O O O Si O O O O Si O Si O Si O O O O Si O O Si Si O O Si Si O O Si O Si O O O Hf O O Hf O O Hf O O O Hf Hf Hf O O Hf O O Hf O O Hf O O O Hf O O O O O O Hf Hf O O O O O O O O O O O Hf Hf O O O O O O Hf Hf O O Hf O O Hf Hf Hf O O O O Hf O Hf Hf Hf In In O O O O O V O O In O O O O V O O In In In O", "tags": "1101111001111010111110111011011110010100000000110000011001111100100100001221221122211221221112221111111221112112122212211121221222112222211112211111111111111111111111", "positions_angstrom": [[1.273, 2.487, 9.729], [1.757, 7.966, 9.263], [0.545, 3.571, 8.786], [0.371, 2.102, 12.39], [0.125, 4.735, 9.884], [9.008, 0.344, 14.524], [5.705, 1.844, 11.88], [4.433, 6.752, 5.199], [5.133, 9.379, 5.695], [5.829, 9.699, 10.262], [4.854, 5.504, 9.426], [10.15, 6.221, 10.328], [9.283, 8.097, 13.306], [8.955, 9.348, 6.835], [8.457, 4.46, 15.24], [5.259, 4.156, 5.255], [0.238, 7.533, 13.041], [6.964, 9.624, 11.424], [1.178, 8.636, 12.332], [5.196, 1.66, 10.331], [8.818, 3.274, 11.545], [8.358, 6.497, 8.089], [2.412, 9.46, 11.664], [6.312, 3.29, 12.182], [4.682, 1.554, 13.064], [4.256, 7.725, 7.636], [8.708, 6.456, 9.663], [10.502, 6.182, 11.944], [6.817, 6.023, 8.013], [6.617, 8.696, 12.65], [8.339, 9.422, 10.56], [7.77, 5.565, 12.185], [5.923, 0.552, 9.356], [9.848, 2.943, 7.811], [9.446, 10.3, 8.049], [3.721, 9.406, 12.51], [4.066, 5.213, 5.633], [0.815, 1.489, 10.955], [5.896, 3.523, 7.665], [5.955, 1.586, 5.74], [10.474, 4.151, 5.522], [6.244, 3.152, 6.119], [1.408, 8.662, 7.872], [2.59, 8.597, 5.632], [10.284, 9.016, 5.91], [8.441, 7.936, 7.409], [7.469, 4.198, 11.462], [9.95, 0.816, 10.402], [6.064, 0.06, 6.353], [7.864, 3.404, 5.933], [1.165, 8.214, 6.339], [2.559, 4.74, 5.185], [1.379, 4.453, 7.688], [7.495, 0.996, 9.235], [1.987, 0.48, 11.295], [1.242, 4.994, 6.137], [0.971, 6.608, 6.168], [2.465, 6.522, 9.136], [4.829, 1.47, 14.704], [8.83, 0.107, 9.518], [7.016, 0.743, 12.044], [7.069, 4.176, 9.888], [9.262, 3.897, 6.597], [3.867, 6.323, 8.426], [2.681, 8.866, 10.173], [5.434, 0.229, 7.853], [4.122, 8.143, 6.038], [0.341, 7.596, 9.898], [6.134, 4.733, 8.726], [9.126, 5.378, 7.239], [7.634, 10.082, 6.196], [3.843, 5.244, 7.232], [3.778, 9.415, 16.758], [5.303, 7.869, 21.552], [5.301, 10.592, 21.358], [8.802, 5.528, 19.197], [8.802, 7.868, 21.55], [7.054, 5.382, 23.313], [-0.025, 6.97, 16.057], [0.242, 0.862, 16.675], [8.805, 10.592, 21.359], [0.052, 2.942, 23.363], [8.802, 4.089, 22.94], [5.17, 5.957, 15.748], [5.411, 5.181, 19.119], [3.551, 5.383, 23.313], [8.8, 2.618, 21.55], [6.896, 2.902, 17.06], [3.551, 8.191, 23.365], [7.052, 2.941, 23.368], [8.873, 10.581, 19.135], [0.22, 9.347, 19.048], [-0.033, 1.445, 19.574], [8.804, 9.338, 22.942], [0.053, 8.191, 23.364], [0.053, 10.633, 23.315], [1.314, 6.657, 17.432], [1.567, 7.722, 19.092], [8.881, 3.849, 16.676], [3.279, 5.098, 15.532], [7.053, 6.603, 19.67], [5.477, 6.59, 17.68], [8.859, 6.77, 17.558], [0.051, 5.383, 23.313], [1.803, 4.088, 22.94], [-0.167, 2.692, 17.631], [0.951, 6.798, 14.283], [6.864, 4.596, 15.468], [7.052, 10.631, 23.315], [5.085, 4.037, 17.228], [6.803, 7.586, 15.696], [8.804, 5.342, 21.356], [2.939, 9.068, 18.585], [1.803, 10.591, 21.358], [5.303, 5.343, 21.357], [5.303, 2.618, 21.552], [5.607, 1.552, 17.857], [5.303, 4.089, 22.94], [7.052, 6.754, 21.839], [8.512, 1.662, 17.755], [7.175, 4.191, 18.775], [1.931, 4.102, 13.382], [1.803, 2.617, 21.55], [8.54, 9.608, 17.123], [3.552, 2.942, 23.366], [3.552, 1.502, 21.841], [7.082, 7.929, 17.704], [7.053, 8.19, 23.367], [1.801, 5.342, 21.357], [1.803, 9.338, 22.941], [0.0, 6.631, 19.813], [3.2, 6.505, 19.664], [0.051, 6.753, 21.839], [5.303, 9.339, 22.942], [0.051, 1.503, 21.84], [1.802, 7.869, 21.548], [3.552, 10.632, 23.316], [7.166, 1.23, 19.826], [5.452, 6.465, 13.813], [3.783, 2.47, 17.884], [3.729, 1.183, 19.663], [7.051, 1.503, 21.841], [3.552, 6.754, 21.839], [5.641, 10.613, 19.292], [1.776, 0.376, 19.052], [1.894, 4.615, 19.411], [3.596, 2.433, 15.302], [1.818, 2.834, 18.249], [4.571, 10.399, 15.07], [9.045, 3.43, 14.131], [9.111, 5.874, 14.907], [9.674, 10.256, 15.983], [3.907, 7.756, 15.651], [2.927, 0.708, 17.19], [7.544, 7.016, 13.68], [6.242, 1.991, 15.273], [0.99, 3.607, 15.896], [7.3, 9.268, 19.311], [3.872, 3.886, 19.43], [2.393, 3.788, 14.979], [5.494, 9.36, 17.644], [10.302, 4.21, 18.967], [10.46, 4.185, 12.723], [4.807, 8.469, 13.872], [8.818, 1.658, 12.979], [0.203, 8.9, 15.748]]}, "run_times": ["melt and quench of 2 cells with the learned potential PET-MAD, 64 runs (166 atoms): 2,128 to 5,548 s each on 4 vCPUs (AMD EPYC, Intel Xeon).", "r²SCAN relaxation, 127 runs (166 atoms): 118 to 1,987 s each on 16 vCPUs (AMD EPYC, Intel Xeon).", "HSE06 single point, 4 runs (166 atoms): 522 to 996 s each on 16 vCPUs (AMD EPYC, Intel Xeon)."]}